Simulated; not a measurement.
{"formula": "CsIn2AcI6", "space_group": "R3", "property": "orbital make-up of the electronic states", "method": {"name": "r²SCAN+rVV10, with Löwdin's projections of the states", "program": "our DFT code", "known_error": "In our tests on 61 crystals, our DFT code and VASP agreed within 0.05 eV on a centre and 1 point on a share nine times in ten, but another choice of orbitals often changes a share by 10 to 60% of itself, and typically moves a centre by 0.1 eV, or by 0.3 for an early metal's d and 0.7 for a metal's p."}, "notes": ["Our DFT code projects the states on free atoms' orbitals, made orthogonal by Löwdin's method, and our own script averages over energy, so counts and shares are approximate.", "A shell's centre is the mean energy of the middle 80% of its filled states, over all its element's atoms, and its marks are the means around their 10% and 90% points. Its count includes its share of the bonds, so a formally empty shell has one too.", "Energies are from the valence-band top, and states are counted down to −12 eV, or −17 for Cs 5p, In 5s, In 5p, Ac 6d and I 5p. A shell may have gaps between its marks, so its centre is a mean and needn't be a level. Weight in a distant band can pull a mark far out, and the centre too.", "The shares of the highest filled and the lowest empty state are means over any states that are degenerate with them. Those within 0.3 eV can differ, since a flatter band nearby can outweigh that state.", "The rest of the states lies in shells that aren't named, such as most elements' outer s, or in no orbital, as between the atoms. Most metals' empty p shells aren't projected on, so their neighbours' counts and shares take in part of that weight.", "The empty d shell of Cs isn't projected on, so the other atoms' shares take in part of that weight.", "The d shell of Ac is wide enough to take in part of the neighbours' states, so its weight in the filled states can be too high.", "The f shell of Ac is empty in the free atom, so its count is mixed in from other states, and its weight in the filled states depends much on the projection.", "These states are calculated without spin–orbit coupling, which would split Cs 5p, I 5p and In 5p.", "The remaining notes are on the crystal's structure and ground state.", "The gap of a halide in r²SCAN+rVV10 is typically 25 to 35% too narrow, by our tests.", "With spin–orbit coupling a gap in r²SCAN+rVV10 is usually too narrow, so it needn't be nearer the real one than the gap without."], "caution": "The crystal's structure or ground state is in some doubt; see the notes after the results.", "structure": {"cell": {"a": 8.793, "c": 22.488}, "sites": [["Cs", "3a", 0, 0, 0], ["In", "3a", 0, 0, 0.2088], ["In", "3a", 0, 0, 0.729], ["Ac", "3a", 0, 0, 0.5299], ["I", "9b", 0.0367, 0.3373, 0.1203], ["I", "9b", 0.0903, 0.7356, 0.2922]], "relaxed_in": "r²SCAN+rVV10", "starting_structure": "a calculated one from the Alexandria database"}, "values": {"filled_shells": {"Cs 5p": {"electrons_per_atom": 6.0, "centre_eV": -8.52, "lower_mark_eV": -8.6, "upper_mark_eV": -8.5}, "In 5s": {"electrons_per_atom": 1.9, "centre_eV": -2.96, "lower_mark_eV": -4.9, "upper_mark_eV": -0.4}, "In 5p": {"electrons_per_atom": 1.0, "centre_eV": null, "lower_mark_eV": null, "upper_mark_eV": -1.7}, "Ac 6d": {"electrons_per_atom": 1.7, "centre_eV": null, "lower_mark_eV": null, "upper_mark_eV": -1.6}, "Ac 5f": {"electrons_per_atom": 0.4, "centre_eV": -2.12, "lower_mark_eV": -3.7, "upper_mark_eV": -1.1}, "I 5p": {"electrons_per_atom": 5.3, "centre_eV": -2.32, "lower_mark_eV": -3.5, "upper_mark_eV": -1.4}}, "shares_within_0.3_eV_of_the_valence_band_top_percent": {"I 5p": 46, "In 5s": 44, "Ac 6d": 5, "In 5p": 3, "Ac 5f": 1, "the rest": 2}, "shares_within_0.3_eV_of_the_conduction_band_bottom_percent": {"In 5p": 48, "Ac 6d": 34, "I 5p": 6, "Ac 5f": 1, "the rest": 11}, "shares_of_the_highest_filled_state_percent": {"I 5p": 46, "In 5s": 44, "Ac 6d": 5, "In 5p": 2, "Ac 5f": 1, "the rest": 1}, "shares_of_the_lowest_empty_state_percent": {"In 5p": 58, "Ac 6d": 24, "I 5p": 4, "Ac 5f": 1, "the rest": 13}}, "ground_state": {"method": "r²SCAN+rVV10", "program": "our DFT code", "energy_above_hull_meV_per_atom": 98, "magnetic_order": "none"}, "notes_on_the_results": {"notes": ["Part of In 5p lies far down, among the s bands, which pull its lower mark down to −12.4 eV, and can pull its centre too, which comes out at −4.02 eV, so neither is given as a value.", "Part of Ac 6d lies far down, among the s bands, which pull its lower mark down to −12.5 eV, and can pull its centre too, which comes out at −3.84 eV, so neither is given as a value.", "The highest energy at which Cs 5p holds most of the states is −8.48 eV, and the next band begins 3.35 eV above that.", "The remaining notes are on the crystal's structure and ground state.", "The crystal's relaxation moved far from the starting structure."]}, "run_times": {"this_property": ["Our DFT code, r²SCAN+rVV10 single point with density of states (10 atoms, 4×4×4 k-mesh, 8×8×8 k-mesh for the density of states): 54 s on 16 vCPUs (AMD EPYC)."]}}